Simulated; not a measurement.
{"material": "amorphous Zr₀.₇Al₀.₃O₁.₅₉N₀.₁₈ on GaN", "family": "amorphous insulators on GaN and silicon carbide", "design": {"channel": "GaN", "host": "Zr", "guest": "Al", "share": 0.3, "nitrogen": 0.1}, "what": "one periodic stack of amorphous Zr₀.₇Al₀.₃O₁.₅₉N₀.₁₈ and GaN(0001), with two interfaces", "formula": "Al12Ga120Zr28H18N128O71", "method": "Quenched from the melt with the learned potential PET-MAD, and partly relaxed in r²SCAN with the channel's inner planes held. The barriers use this stack's line-up, HSE06 edges for the channel, and dielectric-dependent PBE0 edges for the vibrating glass. The channel is two mirrored halves, whose backs are capped with hydrogen and face each other across a gap.", "check_against_measurements": {"summary": "Barriers for holes were compared with 18 photoemission values from three groups, mostly of simple oxides on GaN. A change of insulator within one group's values was 0.63 eV off, against 1.03 eV for predicting no change, but among the metal oxides alone it was hardly better than predicting no change. Barriers for electrons failed the same check (1.6 eV off, no better than no change), and oxynitrides, the interface's own dipole and the other properties are unchecked.", "properties": {"barrier for holes": {"bar": "missed, with an error in a change of 0.63 eV, where 0.5 was allowed and predicting no change gives 1.03", "least_change_taken_as_resolved": "0.65 eV"}}, "failed": {"barrier for electrons": "an error in a change of 1.63 eV, against a bar of 0.50 and 1.60 for predicting no change"}}, "known_limit": "Against 12 measured cases on GaN and SiC, ten of this method's conduction edges were within about 0.8 eV, as often high as low. MgO's was about 3 eV too low, and that of an oxide of Al and Ti 1.5 eV too high. So a change in the barrier for electrons between insulators was no better than predicting none.", "caveats": ["By our own rule, a cell is partly crystallised if its cations' strongest Bragg peak is over half a perfect crystal's. Glassy ones have 0.15 to 0.4 of it, and some lie between.", "The hybrid's gaps of these glasses can miss those of real films by about 2 eV either way. Silica's is 9.9 eV against a measured 8.9 (Afanas'ev and Stesmans, 2000), and MgO's barriers on GaN are 2.3 eV for holes and 0.1 for electrons, against a measured 1.2 and 2.8 (Supardan and colleagues, 2019)."], "against_photoemission": "This very pair wasn't compared. In the check's ZrO₂ on GaN, the insulator's conduction edge over the channel's valence edge is 0.32 eV below one group's measured value, and the barrier for holes is 0.75 eV above one group's measured value. Nitrogen moves the valence edge, and this design may miss by another amount.", "quench_ps": 13.8, "partly_crystallised": false, "strongest_bragg_peak_of_the_cations": 0.226, "barriers_ev": {"electrons": 1.128, "holes": 0.831}, "r2scan_gap_at_one_k_point_ev": 1.715, "largest_force_left_ev_angstrom": 0.084, "structure_from_learned_potential": {"lattice_angstrom": [[9.567, 5.524, 0.0], [-9.567, 5.524, 0.0], [0.0, 0.0, 44.808]], "sites_fractional": [["Ga", 0.0049, 0.4984, 0.6278], ["Ga", 0.16, 0.8324, 0.6288], ["Ga", 0.0057, 0.0036, 0.6251], ["Ga", 0.1711, 0.333, 0.6259], ["Ga", 0.3377, 0.6666, 0.6236], ["Ga", 0.3375, 0.1635, 0.6246], ["Ga", 0.5016, 0.5023, 0.6237], ["Ga", 0.6684, 0.8339, 0.6268], ["Ga", 0.5024, 0.9993, 0.6272], ["Ga", 0.6684, 0.3313, 0.6263], ["Ga", 0.8323, 0.6634, 0.6289], ["Ga", 0.8366, 0.1679, 0.6301], ["N", 0.1679, 0.666, 0.6124], ["N", 0.3328, 0.9932, 0.6123], ["N", 0.172, 0.1683, 0.6109], ["N", 0.3339, 0.4991, 0.6105], ["N", 0.5036, 0.8344, 0.6117], ["N", 0.5038, 0.3341, 0.6116], ["N", 0.6712, 0.6692, 0.612], ["N", 0.8356, 0.0025, 0.6129], ["N", 0.67, 0.166, 0.6129], ["N", 0.8375, 0.4991, 0.6138], ["N", 0.9952, 0.8315, 0.6123], ["N", 0.002, 0.3318, 0.613], ["Ga", 0.1662, 0.6667, 0.5688], ["Ga", 0.3328, 0.9978, 0.5687], ["Ga", 0.1672, 0.167, 0.5678], ["Ga", 0.3329, 0.4995, 0.5674], ["Ga", 0.5009, 0.8339, 0.5681], ["Ga", 0.5006, 0.333, 0.568], ["Ga", 0.6686, 0.668, 0.5684], ["Ga", 0.8336, 0.001, 0.569], ["Ga", 0.6675, 0.1662, 0.569], ["Ga", 0.8343, 0.5003, 0.5691], ["Ga", 0.9992, 0.8327, 0.5688], ["Ga", 0.9997, 0.333, 0.5691], ["N", 0.0, 0.5, 0.5539], ["N", 0.1667, 0.8333, 0.5539], ["N", 0.0, 0.0, 0.5539], ["N", 0.1667, 0.3333, 0.5539], ["N", 0.3333, 0.6667, 0.5539], ["N", 0.3333, 0.1667, 0.5539], ["N", 0.5, 0.5, 0.5539], ["N", 0.6667, 0.8333, 0.5539], ["N", 0.5, 0.0, 0.5539], ["N", 0.6667, 0.3333, 0.5539], ["N", 0.8333, 0.6667, 0.5539], ["N", 0.8333, 0.1667, 0.5539], ["Ga", 0.0, 0.5, 0.5103], ["Ga", 0.1667, 0.8333, 0.5103], ["Ga", 0.0, 0.0, 0.5103], ["Ga", 0.1667, 0.3333, 0.5103], ["Ga", 0.3333, 0.6667, 0.5103], ["Ga", 0.3333, 0.1667, 0.5103], ["Ga", 0.5, 0.5, 0.5103], ["Ga", 0.6667, 0.8333, 0.5103], ["Ga", 0.5, 0.0, 0.5103], ["Ga", 0.6667, 0.3333, 0.5103], ["Ga", 0.8333, 0.6667, 0.5103], ["Ga", 0.8333, 0.1667, 0.5103], ["N", 0.1667, 0.6667, 0.496], ["N", 0.3333, 1.0, 0.496], ["N", 0.1667, 0.1667, 0.496], ["N", 0.3333, 0.5, 0.496], ["N", 0.5, 0.8333, 0.496], ["N", 0.5, 0.3333, 0.496], ["N", 0.6667, 0.6667, 0.496], ["N", 0.8333, 1.0, 0.496], ["N", 0.6667, 0.1667, 0.496], ["N", 0.8333, 0.5, 0.496], ["N", 0.0, 0.8333, 0.496], ["N", 1.0, 0.3333, 0.496], ["Ga", 0.1667, 0.6667, 0.4523], ["Ga", 0.3333, 1.0, 0.4523], ["Ga", 0.1667, 0.1667, 0.4523], ["Ga", 0.3333, 0.5, 0.4523], ["Ga", 0.5, 0.8333, 0.4523], ["Ga", 0.5, 0.3333, 0.4523], ["Ga", 0.6667, 0.6667, 0.4523], ["Ga", 0.8333, 1.0, 0.4523], ["Ga", 0.6667, 0.1667, 0.4523], ["Ga", 0.8333, 0.5, 0.4523], ["Ga", 0.0, 0.8333, 0.4523], ["Ga", 1.0, 0.3333, 0.4523], ["N", 0.0, 0.5, 0.438], ["N", 0.1667, 0.8333, 0.438], ["N", 0.0, 0.0, 0.438], ["N", 0.1667, 0.3333, 0.438], ["N", 0.3333, 0.6667, 0.438], ["N", 0.3333, 0.1667, 0.438], ["N", 0.5, 0.5, 0.438], ["N", 0.6667, 0.8333, 0.438], ["N", 0.5, 0.0, 0.438], ["N", 0.6667, 0.3333, 0.438], ["N", 0.8333, 0.6667, 0.438], ["N", 0.8333, 0.1667, 0.438], ["Ga", 0.0, 0.5, 0.3943], ["Ga", 0.1667, 0.8333, 0.3943], ["Ga", 0.0, 0.0, 0.3943], ["Ga", 0.1667, 0.3333, 0.3943], ["Ga", 0.3333, 0.6667, 0.3943], ["Ga", 0.3333, 0.1667, 0.3943], ["Ga", 0.5, 0.5, 0.3943], ["Ga", 0.6667, 0.8333, 0.3943], ["Ga", 0.5, 0.0, 0.3943], ["Ga", 0.6667, 0.3333, 0.3943], ["Ga", 0.8333, 0.6667, 0.3943], ["Ga", 0.8333, 0.1667, 0.3943], ["N", 0.1667, 0.6667, 0.38], ["N", 0.3333, 1.0, 0.38], ["N", 0.1667, 0.1667, 0.38], ["N", 0.3333, 0.5, 0.38], ["N", 0.5, 0.8333, 0.38], ["N", 0.5, 0.3333, 0.38], ["N", 0.6667, 0.6667, 0.38], ["N", 0.8333, 1.0, 0.38], ["N", 0.6667, 0.1667, 0.38], ["N", 0.8333, 0.5, 0.38], ["N", 0.0, 0.8333, 0.38], ["N", 1.0, 0.3333, 0.38], ["H", 0.3333, 1.0, 0.3573], ["H", 0.1667, 0.1667, 0.3573], ["H", 0.3333, 0.5, 0.3573], ["H", 0.5, 0.8333, 0.3573], ["H", 0.6667, 0.6667, 0.3573], ["H", 0.6667, 0.1667, 0.3573], ["H", 0.8333, 0.5, 0.3573], ["H", 0.0, 0.8333, 0.3573], ["H", 1.0, 0.3333, 0.3573], ["Ga", 0.0013, 0.5003, 0.0039], ["Ga", 0.168, 0.8368, 0.0012], ["Ga", 0.0016, 0.9996, 0.998], ["Ga", 0.1646, 0.3328, 0.0007], ["Ga", 0.3304, 0.6689, 0.998], ["Ga", 0.3367, 0.1704, 1.0], ["Ga", 0.4957, 0.5017, 0.0008], ["Ga", 0.6664, 0.8325, 0.9982], ["Ga", 0.504, 0.001, 0.9984], ["Ga", 0.6659, 0.3354, 0.0009], ["Ga", 0.8357, 0.6707, 0.0029], ["Ga", 0.8348, 0.1659, 0.9995], ["N", 0.168, 0.6691, 0.0151], ["N", 0.3397, 0.0053, 0.0139], ["N", 0.1671, 0.1658, 0.0141], ["N", 0.3294, 0.5026, 0.014], ["N", 0.5005, 0.8322, 0.013], ["N", 0.5011, 0.3373, 0.0146], ["N", 0.6654, 0.6676, 0.014], ["N", 0.8333, 0.9972, 0.0134], ["N", 0.6677, 0.1689, 0.0134], ["N", 0.8323, 0.5006, 0.0154], ["N", 0.0019, 0.8365, 0.0152], ["N", 0.9982, 0.3312, 0.0151], ["Ga", 0.1681, 0.6677, 0.0584], ["Ga", 0.335, 0.0013, 0.0576], ["Ga", 0.1664, 0.1659, 0.0576], ["Ga", 0.3325, 0.5007, 0.0577], ["Ga", 0.5004, 0.833, 0.0571], ["Ga", 0.4999, 0.3336, 0.0581], ["Ga", 0.6661, 0.6672, 0.0579], ["Ga", 0.8337, 0.9991, 0.0572], ["Ga", 0.6668, 0.1664, 0.0575], ["Ga", 0.8327, 0.4996, 0.0587], ["Ga", 0.0009, 0.8346, 0.0584], ["Ga", 0.9996, 0.3321, 0.0584], ["N", 0.0, 0.5, 0.0722], ["N", 0.1667, 0.8333, 0.0722], ["N", 0.0, 0.0, 0.0722], ["N", 0.1667, 0.3333, 0.0722], ["N", 0.3333, 0.6667, 0.0722], ["N", 0.3333, 0.1667, 0.0722], ["N", 0.5, 0.5, 0.0722], ["N", 0.6667, 0.8333, 0.0722], ["N", 0.5, 0.0, 0.0722], ["N", 0.6667, 0.3333, 0.0722], ["N", 0.8333, 0.6667, 0.0722], ["N", 0.8333, 0.1667, 0.0722], ["Ga", 0.0, 0.5, 0.1159], ["Ga", 0.1667, 0.8333, 0.1159], ["Ga", 0.0, 0.0, 0.1159], ["Ga", 0.1667, 0.3333, 0.1159], ["Ga", 0.3333, 0.6667, 0.1159], ["Ga", 0.3333, 0.1667, 0.1159], ["Ga", 0.5, 0.5, 0.1159], ["Ga", 0.6667, 0.8333, 0.1159], ["Ga", 0.5, 0.0, 0.1159], ["Ga", 0.6667, 0.3333, 0.1159], ["Ga", 0.8333, 0.6667, 0.1159], ["Ga", 0.8333, 0.1667, 0.1159], ["N", 0.1667, 0.6667, 0.1302], ["N", 0.3333, 1.0, 0.1302], ["N", 0.1667, 0.1667, 0.1302], ["N", 0.3333, 0.5, 0.1302], ["N", 0.5, 0.8333, 0.1302], ["N", 0.5, 0.3333, 0.1302], ["N", 0.6667, 0.6667, 0.1302], ["N", 0.8333, 1.0, 0.1302], ["N", 0.6667, 0.1667, 0.1302], ["N", 0.8333, 0.5, 0.1302], ["N", 0.0, 0.8333, 0.1302], ["N", 1.0, 0.3333, 0.1302], ["Ga", 0.1667, 0.6667, 0.1739], ["Ga", 0.3333, 1.0, 0.1739], ["Ga", 0.1667, 0.1667, 0.1739], ["Ga", 0.3333, 0.5, 0.1739], ["Ga", 0.5, 0.8333, 0.1739], ["Ga", 0.5, 0.3333, 0.1739], ["Ga", 0.6667, 0.6667, 0.1739], ["Ga", 0.8333, 1.0, 0.1739], ["Ga", 0.6667, 0.1667, 0.1739], ["Ga", 0.8333, 0.5, 0.1739], ["Ga", 0.0, 0.8333, 0.1739], ["Ga", 1.0, 0.3333, 0.1739], ["N", 0.0, 0.5, 0.1882], ["N", 0.1667, 0.8333, 0.1882], ["N", 0.0, 0.0, 0.1882], ["N", 0.1667, 0.3333, 0.1882], ["N", 0.3333, 0.6667, 0.1882], ["N", 0.3333, 0.1667, 0.1882], ["N", 0.5, 0.5, 0.1882], ["N", 0.6667, 0.8333, 0.1882], ["N", 0.5, 0.0, 0.1882], ["N", 0.6667, 0.3333, 0.1882], ["N", 0.8333, 0.6667, 0.1882], ["N", 0.8333, 0.1667, 0.1882], ["Ga", 0.0, 0.5, 0.2319], ["Ga", 0.1667, 0.8333, 0.2319], ["Ga", 0.0, 0.0, 0.2319], ["Ga", 0.1667, 0.3333, 0.2319], ["Ga", 0.3333, 0.6667, 0.2319], ["Ga", 0.3333, 0.1667, 0.2319], ["Ga", 0.5, 0.5, 0.2319], ["Ga", 0.6667, 0.8333, 0.2319], ["Ga", 0.5, 0.0, 0.2319], ["Ga", 0.6667, 0.3333, 0.2319], ["Ga", 0.8333, 0.6667, 0.2319], ["Ga", 0.8333, 0.1667, 0.2319], ["N", 0.1667, 0.6667, 0.2461], ["N", 0.3333, 1.0, 0.2461], ["N", 0.1667, 0.1667, 0.2461], ["N", 0.3333, 0.5, 0.2461], ["N", 0.5, 0.8333, 0.2461], ["N", 0.5, 0.3333, 0.2461], ["N", 0.6667, 0.6667, 0.2461], ["N", 0.8333, 1.0, 0.2461], ["N", 0.6667, 0.1667, 0.2461], ["N", 0.8333, 0.5, 0.2461], ["N", 0.0, 0.8333, 0.2461], ["N", 1.0, 0.3333, 0.2461], ["H", 0.3333, 1.0, 0.2689], ["H", 0.1667, 0.1667, 0.2689], ["H", 0.3333, 0.5, 0.2689], ["H", 0.5, 0.8333, 0.2689], ["H", 0.6667, 0.6667, 0.2689], ["H", 0.6667, 0.1667, 0.2689], ["H", 0.8333, 0.5, 0.2689], ["H", 0.0, 0.8333, 0.2689], ["H", 1.0, 0.3333, 0.2689], ["N", 0.1163, 0.7875, 0.6688], ["Zr", 0.4922, 0.8414, 0.6982], ["O", 0.2224, 0.7623, 0.8282], ["O", 0.8458, 0.6682, 0.961], ["O", 0.4893, 0.6616, 0.7125], ["O", 0.8108, 0.9501, 0.9055], ["O", 0.9157, 0.9219, 0.7749], ["O", 0.444, 0.4958, 0.7621], ["N", 0.4968, 0.0105, 0.7283], ["O", 0.0267, 0.1569, 0.7174], ["O", 0.0248, 0.2628, 0.7709], ["O", 0.5178, 0.9841, 0.9571], ["O", 0.3343, 0.3611, 0.8484], ["Zr", 0.5162, 0.379, 0.9316], ["O", 0.1913, 0.8517, 0.9613], ["Zr", 0.515, 0.1294, 0.88], ["O", 0.482, 0.1961, 0.782], ["O", 0.6705, 0.8549, 0.6684], ["Zr", 0.6499, 0.1784, 0.6995], ["O", 0.6827, 0.5857, 0.7308], ["O", 0.3687, 0.0411, 0.9089], ["Zr", 0.4856, 0.648, 0.9256], ["O", 0.7015, 0.1754, 0.9024], ["O", 0.6281, 0.5828, 0.9144], ["Zr", 0.6084, 0.456, 0.6934], ["Zr", 0.4099, 0.7543, 0.8611], ["Zr", 0.2346, 0.4387, 0.7615], ["O", 0.3467, 0.3245, 0.9073], ["O", 0.8064, 0.634, 0.6709], ["O", 0.0818, 0.1821, 0.8955], ["O", 0.9828, 0.4995, 0.9627], ["Al", 0.8963, 0.5547, 0.8148], ["Al", 0.6174, 0.9905, 0.7553], ["O", 0.4643, 0.9421, 0.7873], ["Al", 0.9634, 0.7487, 0.6916], ["O", 0.0183, 0.3902, 0.8912], ["O", 0.8494, 0.9673, 0.8385], ["Zr", 0.5881, 0.4154, 0.7704], ["O", 0.7306, 0.2558, 0.8427], ["Al", 0.1835, 0.6736, 0.6786], ["N", 0.1729, 0.7128, 0.9025], ["Zr", 0.5515, 0.4884, 0.8588], ["O", 0.0547, 0.4879, 0.7454], ["Al", 0.0034, 0.6824, 0.8869], ["O", 0.9751, 0.7276, 0.7999], ["O", 0.2009, 0.8198, 0.764], ["Zr", 0.3156, 0.2072, 0.8183], ["Zr", 0.8308, 0.365, 0.8784], ["O", 0.9132, 0.5655, 0.8555], ["Zr", 0.2216, 0.1824, 0.6915], ["O", 0.7215, 0.1367, 0.78], ["Zr", 0.2208, 0.3886, 0.8789], ["O", 0.5029, 0.5225, 0.6642], ["O", 0.6665, 0.8176, 0.9546], ["Zr", 0.8767, 0.7332, 0.7555], ["O", 0.1482, 0.0814, 0.8453], ["O", 0.9058, 0.8494, 0.715], ["O", 0.4762, 0.5055, 0.9597], ["O", 0.988, 0.6748, 0.7261], ["Al", 0.5706, 0.6564, 0.7468], ["O", 0.2334, 0.5497, 0.8514], ["O", 0.2409, 0.2593, 0.7814], ["O", 0.5937, 0.3099, 0.7255], ["Zr", 0.5756, 0.1165, 0.8141], ["Zr", 0.1149, 0.5365, 0.9262], ["N", 0.7834, 0.4606, 0.7822], ["Al", 0.159, 0.8367, 0.8019], ["O", 0.9668, 0.8215, 0.8932], ["O", 0.6071, 0.3548, 0.8866], ["O", 0.3359, 0.1478, 0.6652], ["O", 0.5321, 0.4093, 0.8159], ["O", 0.6761, 0.3737, 0.9586], ["Zr", 0.0664, 0.1047, 0.76], ["O", 0.8172, 0.1387, 0.9592], ["O", 0.2203, 0.4496, 0.7164], ["Zr", 0.3502, 0.0286, 0.7542], ["O", 0.4456, 0.159, 0.8407], ["Zr", 0.1697, 0.1817, 0.9373], ["O", 0.0265, 0.0296, 0.6665], ["O", 0.5255, 0.0012, 0.6688], ["O", 0.6562, 0.3249, 0.6685], ["O", 0.7028, 0.9788, 0.7211], ["Zr", 0.7188, 0.7966, 0.8157], ["Al", 0.3616, 0.5031, 0.6893], ["Zr", 0.8562, 0.8296, 0.9328], ["O", 0.8288, 0.2825, 0.7252], ["O", 0.3516, 0.2106, 0.9589], ["Al", 0.1746, 0.5859, 0.818], ["O", 0.5133, 0.9792, 0.8529], ["Al", 0.4387, 0.7681, 0.7913], ["O", 0.2702, 0.733, 0.7134], ["Zr", 0.9821, 0.0003, 0.8699], ["O", 0.2239, 0.0141, 0.7949], ["O", 0.8937, 0.5318, 0.9117], ["Zr", 0.0087, 0.3375, 0.7002], ["Zr", 0.8488, 0.9918, 0.6905], ["O", 0.5762, 0.8111, 0.7645], ["O", 0.1965, 0.3418, 0.6676], ["O", 0.3381, 0.6663, 0.666], ["Zr", 0.8851, 0.345, 0.7699], ["O", 0.4913, 0.8301, 0.907], ["N", 0.8491, 0.1788, 0.673], ["Zr", 0.3248, 0.8651, 0.9324], ["O", 0.4645, 0.6057, 0.8784], ["O", 0.9988, 0.471, 0.8096], ["Al", 0.1401, 0.6712, 0.7411], ["O", 0.2187, 0.0824, 0.7328], ["O", 0.1413, 0.3139, 0.9598], ["Al", 0.8418, 0.5155, 0.9491], ["O", 0.2751, 0.5086, 0.9156], ["N", 0.5252, 0.7639, 0.8258], ["O", 0.3176, 0.6776, 0.9561], ["N", 0.0082, 0.9897, 0.9553], ["O", 0.7157, 0.6593, 0.8442], ["N", 0.2747, 0.6126, 0.7839], ["Zr", 0.692, 0.0167, 0.9298], ["O", 0.6949, 0.667, 0.7795], ["O", 0.0437, 0.4983, 0.6707], ["O", 0.3955, 0.3645, 0.7056]]}, "structure_after_r2scan": {"lattice_angstrom": [[9.567, 5.524, 0.0], [-9.567, 5.524, 0.0], [0.0, 0.0, 44.808]], "sites_fractional": [["Ga", 0.005, 0.4975, 0.6278], ["Ga", 0.1602, 0.8306, 0.6291], ["Ga", 0.005, 0.0023, 0.6251], ["Ga", 0.1708, 0.3319, 0.6258], ["Ga", 0.3371, 0.6653, 0.6238], ["Ga", 0.3364, 0.1619, 0.6246], ["Ga", 0.5018, 0.5014, 0.6236], ["Ga", 0.6688, 0.8328, 0.6265], ["Ga", 0.5024, 0.9982, 0.6267], ["Ga", 0.6678, 0.3301, 0.626], ["Ga", 0.8327, 0.6621, 0.6289], ["Ga", 0.8363, 0.1668, 0.6303], ["N", 0.1679, 0.6649, 0.6124], ["N", 0.3328, 0.9923, 0.6123], ["N", 0.1714, 0.1673, 0.6109], ["N", 0.334, 0.4984, 0.6106], ["N", 0.5032, 0.8328, 0.6117], ["N", 0.5031, 0.3328, 0.6116], ["N", 0.6717, 0.6681, 0.6119], ["N", 0.8356, 0.0018, 0.6127], ["N", 0.6697, 0.1652, 0.6127], ["N", 0.8375, 0.4979, 0.6137], ["N", 0.9958, 0.8305, 0.6125], ["N", 0.0021, 0.3312, 0.613], ["Ga", 0.1662, 0.6667, 0.5688], ["Ga", 0.3328, 0.9978, 0.5688], ["Ga", 0.1671, 0.1669, 0.5678], ["Ga", 0.3328, 0.4995, 0.5675], ["Ga", 0.5009, 0.8338, 0.5682], ["Ga", 0.5005, 0.333, 0.568], ["Ga", 0.6687, 0.668, 0.5685], ["Ga", 0.8337, 0.001, 0.569], ["Ga", 0.6676, 0.1663, 0.569], ["Ga", 0.8345, 0.5004, 0.5692], ["Ga", 0.9993, 0.8326, 0.5689], ["Ga", 0.9996, 0.3328, 0.5691], ["N", 0.0, 0.5, 0.5539], ["N", 0.1667, 0.8333, 0.5539], ["N", 0.0, 0.0, 0.5539], ["N", 0.1667, 0.3333, 0.5539], ["N", 0.3333, 0.6667, 0.5539], ["N", 0.3333, 0.1667, 0.5539], ["N", 0.5, 0.5, 0.5539], ["N", 0.6667, 0.8333, 0.5539], ["N", 0.5, 0.0, 0.5539], ["N", 0.6667, 0.3333, 0.5539], ["N", 0.8333, 0.6667, 0.5539], ["N", 0.8333, 0.1667, 0.5539], ["Ga", 0.0, 0.5, 0.5103], ["Ga", 0.1667, 0.8333, 0.5103], ["Ga", 0.0, 0.0, 0.5103], ["Ga", 0.1667, 0.3333, 0.5103], ["Ga", 0.3333, 0.6667, 0.5103], ["Ga", 0.3333, 0.1667, 0.5103], ["Ga", 0.5, 0.5, 0.5103], ["Ga", 0.6667, 0.8333, 0.5103], ["Ga", 0.5, 0.0, 0.5103], ["Ga", 0.6667, 0.3333, 0.5103], ["Ga", 0.8333, 0.6667, 0.5103], ["Ga", 0.8333, 0.1667, 0.5103], ["N", 0.1667, 0.6667, 0.496], ["N", 0.3333, 1.0, 0.496], ["N", 0.1667, 0.1667, 0.496], ["N", 0.3333, 0.5, 0.496], ["N", 0.5, 0.8333, 0.496], ["N", 0.5, 0.3333, 0.496], ["N", 0.6667, 0.6667, 0.496], ["N", 0.8333, 1.0, 0.496], ["N", 0.6667, 0.1667, 0.496], ["N", 0.8333, 0.5, 0.496], ["N", 0.0, 0.8333, 0.496], ["N", 1.0, 0.3333, 0.496], ["Ga", 0.1667, 0.6667, 0.4523], ["Ga", 0.3333, 1.0, 0.4523], ["Ga", 0.1667, 0.1667, 0.4523], ["Ga", 0.3333, 0.5, 0.4523], ["Ga", 0.5, 0.8333, 0.4523], ["Ga", 0.5, 0.3333, 0.4523], ["Ga", 0.6667, 0.6667, 0.4523], ["Ga", 0.8333, 1.0, 0.4523], ["Ga", 0.6667, 0.1667, 0.4523], ["Ga", 0.8333, 0.5, 0.4523], ["Ga", 0.0, 0.8333, 0.4523], ["Ga", 1.0, 0.3333, 0.4523], ["N", 0.0, 0.5, 0.438], ["N", 0.1667, 0.8333, 0.438], ["N", 0.0, 0.0, 0.438], ["N", 0.1667, 0.3333, 0.438], ["N", 0.3333, 0.6667, 0.438], ["N", 0.3333, 0.1667, 0.438], ["N", 0.5, 0.5, 0.438], ["N", 0.6667, 0.8333, 0.438], ["N", 0.5, 0.0, 0.438], ["N", 0.6667, 0.3333, 0.438], ["N", 0.8333, 0.6667, 0.438], ["N", 0.8333, 0.1667, 0.438], ["Ga", 0.0, 0.5, 0.3943], ["Ga", 0.1667, 0.8333, 0.3943], ["Ga", 0.0, 0.0, 0.3943], ["Ga", 0.1667, 0.3333, 0.3943], ["Ga", 0.3333, 0.6667, 0.3943], ["Ga", 0.3333, 0.1667, 0.3943], ["Ga", 0.5, 0.5, 0.3943], ["Ga", 0.6667, 0.8333, 0.3943], ["Ga", 0.5, 0.0, 0.3943], ["Ga", 0.6667, 0.3333, 0.3943], ["Ga", 0.8333, 0.6667, 0.3943], ["Ga", 0.8333, 0.1667, 0.3943], ["N", 0.1667, 0.6667, 0.38], ["N", 0.3333, 1.0, 0.38], ["N", 0.1667, 0.1667, 0.38], ["N", 0.3333, 0.5, 0.38], ["N", 0.5, 0.8333, 0.38], ["N", 0.5, 0.3333, 0.38], ["N", 0.6667, 0.6667, 0.38], ["N", 0.8333, 1.0, 0.38], ["N", 0.6667, 0.1667, 0.38], ["N", 0.8333, 0.5, 0.38], ["N", 0.0, 0.8333, 0.38], ["N", 1.0, 0.3333, 0.38], ["H", 0.3333, 1.0, 0.3573], ["H", 0.1667, 0.1667, 0.3573], ["H", 0.3333, 0.5, 0.3573], ["H", 0.5, 0.8333, 0.3573], ["H", 0.6667, 0.6667, 0.3573], ["H", 0.6667, 0.1667, 0.3573], ["H", 0.8333, 0.5, 0.3573], ["H", 0.0, 0.8333, 0.3573], ["H", 1.0, 0.3333, 0.3573], ["Ga", 0.9984, 0.5006, 0.0034], ["Ga", 0.1658, 0.837, 0.0009], ["Ga", 0.9989, 0.9996, 0.9976], ["Ga", 0.1619, 0.3336, 0.0003], ["Ga", 0.3273, 0.6688, 0.9976], ["Ga", 0.3334, 0.1709, 0.9994], ["Ga", 0.4933, 0.5022, 0.0002], ["Ga", 0.6636, 0.8326, 0.9978], ["Ga", 0.5008, 0.0011, 0.9981], ["Ga", 0.663, 0.3358, 0.0005], ["Ga", 0.8331, 0.6712, 0.0027], ["Ga", 0.8317, 0.1657, 0.999], ["N", 0.1654, 0.669, 0.0148], ["N", 0.3371, 0.0057, 0.0136], ["N", 0.1645, 0.1666, 0.0138], ["N", 0.3274, 0.5029, 0.0138], ["N", 0.4979, 0.8325, 0.0128], ["N", 0.4985, 0.3377, 0.0143], ["N", 0.6631, 0.6679, 0.0138], ["N", 0.8306, 0.9975, 0.0132], ["N", 0.6651, 0.1693, 0.0131], ["N", 0.8298, 0.5013, 0.0152], ["N", 0.9998, 0.8366, 0.015], ["N", 0.9952, 0.3315, 0.0148], ["Ga", 0.1677, 0.6676, 0.0581], ["Ga", 0.3348, 0.0015, 0.0574], ["Ga", 0.1661, 0.166, 0.0574], ["Ga", 0.3322, 0.5008, 0.0575], ["Ga", 0.4998, 0.833, 0.0569], ["Ga", 0.4995, 0.3338, 0.0579], ["Ga", 0.6657, 0.6673, 0.0578], ["Ga", 0.8332, 0.9991, 0.057], ["Ga", 0.6663, 0.1666, 0.0573], ["Ga", 0.8324, 0.4999, 0.0586], ["Ga", 0.0007, 0.8348, 0.0582], ["Ga", 0.9992, 0.3321, 0.0582], ["N", 0.0, 0.5, 0.0722], ["N", 0.1667, 0.8333, 0.0722], ["N", 0.0, 0.0, 0.0722], ["N", 0.1667, 0.3333, 0.0722], ["N", 0.3333, 0.6667, 0.0722], ["N", 0.3333, 0.1667, 0.0722], ["N", 0.5, 0.5, 0.0722], ["N", 0.6667, 0.8333, 0.0722], ["N", 0.5, 0.0, 0.0722], ["N", 0.6667, 0.3333, 0.0722], ["N", 0.8333, 0.6667, 0.0722], ["N", 0.8333, 0.1667, 0.0722], ["Ga", 0.0, 0.5, 0.1159], ["Ga", 0.1667, 0.8333, 0.1159], ["Ga", 0.0, 0.0, 0.1159], ["Ga", 0.1667, 0.3333, 0.1159], ["Ga", 0.3333, 0.6667, 0.1159], ["Ga", 0.3333, 0.1667, 0.1159], ["Ga", 0.5, 0.5, 0.1159], ["Ga", 0.6667, 0.8333, 0.1159], ["Ga", 0.5, 0.0, 0.1159], ["Ga", 0.6667, 0.3333, 0.1159], ["Ga", 0.8333, 0.6667, 0.1159], ["Ga", 0.8333, 0.1667, 0.1159], ["N", 0.1667, 0.6667, 0.1302], ["N", 0.3333, 1.0, 0.1302], ["N", 0.1667, 0.1667, 0.1302], ["N", 0.3333, 0.5, 0.1302], ["N", 0.5, 0.8333, 0.1302], ["N", 0.5, 0.3333, 0.1302], ["N", 0.6667, 0.6667, 0.1302], ["N", 0.8333, 1.0, 0.1302], ["N", 0.6667, 0.1667, 0.1302], ["N", 0.8333, 0.5, 0.1302], ["N", 0.0, 0.8333, 0.1302], ["N", 1.0, 0.3333, 0.1302], ["Ga", 0.1667, 0.6667, 0.1739], ["Ga", 0.3333, 1.0, 0.1739], ["Ga", 0.1667, 0.1667, 0.1739], ["Ga", 0.3333, 0.5, 0.1739], ["Ga", 0.5, 0.8333, 0.1739], ["Ga", 0.5, 0.3333, 0.1739], ["Ga", 0.6667, 0.6667, 0.1739], ["Ga", 0.8333, 1.0, 0.1739], ["Ga", 0.6667, 0.1667, 0.1739], ["Ga", 0.8333, 0.5, 0.1739], ["Ga", 0.0, 0.8333, 0.1739], ["Ga", 1.0, 0.3333, 0.1739], ["N", 0.0, 0.5, 0.1882], ["N", 0.1667, 0.8333, 0.1882], ["N", 0.0, 0.0, 0.1882], ["N", 0.1667, 0.3333, 0.1882], ["N", 0.3333, 0.6667, 0.1882], ["N", 0.3333, 0.1667, 0.1882], ["N", 0.5, 0.5, 0.1882], ["N", 0.6667, 0.8333, 0.1882], ["N", 0.5, 0.0, 0.1882], ["N", 0.6667, 0.3333, 0.1882], ["N", 0.8333, 0.6667, 0.1882], ["N", 0.8333, 0.1667, 0.1882], ["Ga", 0.0, 0.5, 0.2319], ["Ga", 0.1667, 0.8333, 0.2319], ["Ga", 0.0, 0.0, 0.2319], ["Ga", 0.1667, 0.3333, 0.2319], ["Ga", 0.3333, 0.6667, 0.2319], ["Ga", 0.3333, 0.1667, 0.2319], ["Ga", 0.5, 0.5, 0.2319], ["Ga", 0.6667, 0.8333, 0.2319], ["Ga", 0.5, 0.0, 0.2319], ["Ga", 0.6667, 0.3333, 0.2319], ["Ga", 0.8333, 0.6667, 0.2319], ["Ga", 0.8333, 0.1667, 0.2319], ["N", 0.1667, 0.6667, 0.2461], ["N", 0.3333, 1.0, 0.2461], ["N", 0.1667, 0.1667, 0.2461], ["N", 0.3333, 0.5, 0.2461], ["N", 0.5, 0.8333, 0.2461], ["N", 0.5, 0.3333, 0.2461], ["N", 0.6667, 0.6667, 0.2461], ["N", 0.8333, 1.0, 0.2461], ["N", 0.6667, 0.1667, 0.2461], ["N", 0.8333, 0.5, 0.2461], ["N", 0.0, 0.8333, 0.2461], ["N", 1.0, 0.3333, 0.2461], ["H", 0.3333, 1.0, 0.2689], ["H", 0.1667, 0.1667, 0.2689], ["H", 0.3333, 0.5, 0.2689], ["H", 0.5, 0.8333, 0.2689], ["H", 0.6667, 0.6667, 0.2689], ["H", 0.6667, 0.1667, 0.2689], ["H", 0.8333, 0.5, 0.2689], ["H", 0.0, 0.8333, 0.2689], ["H", 1.0, 0.3333, 0.2689], ["N", 0.1178, 0.7844, 0.6692], ["Zr", 0.489, 0.8382, 0.6979], ["O", 0.2176, 0.7642, 0.827], ["O", 0.8392, 0.6693, 0.9606], ["O", 0.4879, 0.6587, 0.7123], ["O", 0.8036, 0.9486, 0.9052], ["O", 0.9064, 0.9165, 0.774], ["O", 0.4373, 0.4962, 0.7623], ["N", 0.4928, 0.0062, 0.7275], ["O", 0.0222, 0.152, 0.7177], ["O", 0.0207, 0.2575, 0.7712], ["O", 0.5107, 0.9839, 0.9568], ["O", 0.3272, 0.3578, 0.8485], ["Zr", 0.5092, 0.3766, 0.9309], ["O", 0.1849, 0.8504, 0.9609], ["Zr", 0.5078, 0.1254, 0.879], ["O", 0.4745, 0.191, 0.7817], ["O", 0.6719, 0.8526, 0.6679], ["Zr", 0.6476, 0.1747, 0.699], ["O", 0.6793, 0.5827, 0.7306], ["O", 0.363, 0.0382, 0.9083], ["Zr", 0.476, 0.6453, 0.9249], ["O", 0.694, 0.172, 0.9016], ["O", 0.6169, 0.5768, 0.9126], ["Zr", 0.607, 0.4531, 0.6932], ["Zr", 0.4028, 0.7525, 0.86], ["Zr", 0.2291, 0.4346, 0.7611], ["O", 0.3393, 0.3259, 0.9073], ["O", 0.8077, 0.6305, 0.6709], ["O", 0.0751, 0.1816, 0.895], ["O", 0.9762, 0.5003, 0.9623], ["Al", 0.8876, 0.5502, 0.814], ["Al", 0.613, 0.9866, 0.7548], ["O", 0.4593, 0.9402, 0.786], ["Al", 0.965, 0.7432, 0.6921], ["O", 0.0099, 0.3896, 0.8905], ["O", 0.8401, 0.9647, 0.8376], ["Zr", 0.5818, 0.4112, 0.7706], ["O", 0.7228, 0.2538, 0.8421], ["Al", 0.1811, 0.6686, 0.6799], ["N", 0.1648, 0.7101, 0.9017], ["Zr", 0.5453, 0.4891, 0.8585], ["O", 0.0462, 0.4767, 0.7435], ["Al", 0.994, 0.6805, 0.8863], ["O", 0.969, 0.7222, 0.7987], ["O", 0.1972, 0.8231, 0.7634], ["Zr", 0.308, 0.2043, 0.8184], ["Zr", 0.8213, 0.3628, 0.8779], ["O", 0.9044, 0.5631, 0.8548], ["Zr", 0.2178, 0.181, 0.6915], ["O", 0.7166, 0.131, 0.7797], ["Zr", 0.2131, 0.3886, 0.8781], ["O", 0.5021, 0.5201, 0.664], ["O", 0.6618, 0.8172, 0.9544], ["Zr", 0.8727, 0.7279, 0.7547], ["O", 0.1381, 0.0767, 0.8453], ["O", 0.9056, 0.8446, 0.7146], ["O", 0.4735, 0.5068, 0.9591], ["O", 0.9892, 0.6707, 0.7271], ["Al", 0.5673, 0.6532, 0.7466], ["O", 0.2269, 0.5476, 0.8493], ["O", 0.2388, 0.2611, 0.7818], ["O", 0.591, 0.3065, 0.725], ["Zr", 0.5693, 0.1128, 0.8133], ["Zr", 0.1059, 0.5344, 0.9256], ["N", 0.7749, 0.4512, 0.7819], ["Al", 0.1513, 0.8386, 0.8011], ["O", 0.957, 0.8194, 0.8929], ["O", 0.5972, 0.3497, 0.8858], ["O", 0.3292, 0.1442, 0.665], ["O", 0.5247, 0.4042, 0.816], ["O", 0.6703, 0.3745, 0.9584], ["Zr", 0.0649, 0.099, 0.7608], ["O", 0.8107, 0.1383, 0.9588], ["O", 0.2189, 0.4424, 0.7164], ["Zr", 0.347, 0.0263, 0.753], ["O", 0.4345, 0.1489, 0.8398], ["Zr", 0.1624, 0.1841, 0.9369], ["O", 0.0224, 0.0274, 0.6663], ["O", 0.523, 0.9969, 0.6682], ["O", 0.6526, 0.3211, 0.668], ["O", 0.6958, 0.9713, 0.7207], ["Zr", 0.7095, 0.7953, 0.8138], ["Al", 0.361, 0.5008, 0.6891], ["Zr", 0.851, 0.8312, 0.9328], ["O", 0.8229, 0.2734, 0.7254], ["O", 0.3443, 0.21, 0.9585], ["Al", 0.1671, 0.5879, 0.8166], ["O", 0.5099, 0.9765, 0.8521], ["Al", 0.4294, 0.7654, 0.7899], ["O", 0.2688, 0.7256, 0.7145], ["Zr", 0.9708, 0.9976, 0.8694], ["O", 0.207, 0.0142, 0.7934], ["O", 0.8846, 0.531, 0.9112], ["Zr", 0.0053, 0.3336, 0.7006], ["Zr", 0.8462, 0.9861, 0.691], ["O", 0.5726, 0.8073, 0.7647], ["O", 0.1951, 0.3398, 0.6674], ["O", 0.3359, 0.6622, 0.6663], ["Zr", 0.8795, 0.3376, 0.7696], ["O", 0.4837, 0.8288, 0.9068], ["N", 0.8451, 0.1749, 0.6731], ["Zr", 0.3178, 0.8637, 0.9318], ["O", 0.4558, 0.6056, 0.8777], ["O", 0.9926, 0.4695, 0.8086], ["Al", 0.1459, 0.6642, 0.744], ["O", 0.2164, 0.083, 0.7325], ["O", 0.1371, 0.3179, 0.9596], ["Al", 0.8352, 0.5166, 0.9486], ["O", 0.2664, 0.5083, 0.9148], ["N", 0.5129, 0.7569, 0.8244], ["O", 0.3122, 0.6763, 0.9557], ["N", 0.0033, 0.9925, 0.9549], ["O", 0.7065, 0.6595, 0.843], ["N", 0.2594, 0.6176, 0.7804], ["Zr", 0.6847, 0.0159, 0.9294], ["O", 0.689, 0.66, 0.7793], ["O", 0.0424, 0.4939, 0.6708], ["O", 0.3952, 0.3622, 0.7053]]}, "definitions": "The barrier for holes is the channel's valence edge less the insulator's, and that for electrons is the insulator's conduction edge less the channel's. By our own rule, the glass's valence edge passes over one filled level for every 20 anions, which in oxides usually puts it 0.2 to 0.7 eV under the highest, and with nitrogen can put it further. Its conduction edge passes over up to as many empty levels that are spread over fewer than ten atoms.", "run_times": ["r²SCAN and HSE06 on the channel's crystal (4 atoms): 11 s on 16 vCPUs (Intel Xeon).", "melt, quench and vibrations of the glass with PET-MAD, 6 runs (110 atoms): 2,106 to 2,464 s each on 4 vCPUs (AMD EPYC).", "r²SCAN relaxation of the glass in the DFT code, 6 runs (110 atoms): 130 to 495 s each on 16 vCPUs (AMD EPYC, Intel Xeon).", "levels of the glass in the DFT code, once with HSE06 and twice with dielectric-dependent PBE0, 6 runs (110 atoms): 239 to 663 s each on 16 vCPUs (AMD EPYC, Intel Xeon).", "melt and quench of the insulator on the channel with PET-MAD, 10 runs (287 atoms): 683 to 1,564 s each on 16 vCPUs (AMD EPYC, Intel Xeon).", "r²SCAN relaxation of the stack in the DFT code, 10 runs (377 atoms): 298 to 596 s each on 16 vCPUs (AMD EPYC, Intel Xeon)."]}